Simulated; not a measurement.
{"formula": "Hf5Ru4Au", "space_group": "P4/mmm", "property": "plasma frequency and Fermi velocity", "method": {"name": "r²SCAN", "program": "The DFT code and BoltzTraP2 26.3.1", "known_error": "In our tests on 28 metals, its plasma frequencies missed the measured ones by 13% in the median and were mostly too high, most of all in the magnets Fe and FeSn, at 1.7 and 2.6 times the measured."}, "notes": ["BoltzTraP2 interpolated the bands from 814 irreducible k-points. The sums over the Fermi surface are at 300 K, without spin–orbit coupling. The plasma frequency is Drude's, unscreened. All electrons are taken to have one mean free path λ, which isn't calculated. Correlations that make electrons heavier are left out."], "values": {"plasma_frequency_eV": 3.86, "rms_fermi_velocity_1e5_m_per_s": 5.69, "resistivity_times_mean_free_path_1e-16_ohm_m2": 19.8, "lowest_plasma_frequency_eV": 2.98, "highest_plasma_frequency_eV": 4.23, "resistivity_times_mean_free_path_along_best_axis_1e-16_ohm_m2": 17.0, "resistivity_times_mean_free_path_along_worst_axis_1e-16_ohm_m2": 29.6}, "structure": {"cell": {"a": 3.219, "c": 16.79}, "sites": [["Hf", "1a", 0, 0, 0], ["Hf", "2g", 0, 0, 0.1931], ["Hf", "2g", 0, 0, 0.3876], ["Ru", "2h", 0.5, 0.5, 0.0966], ["Ru", "2h", 0.5, 0.5, 0.2908], ["Au", "1d", 0.5, 0.5, 0.5]], "relaxed_in": "r²SCAN", "starting_structure": "a calculated one from the Alexandria database"}, "ground_state": {"method": "r²SCAN", "program": "dft", "energy_above_hull_meV_per_atom": 39, "magnetic_order": "none"}, "notes_on_the_results": {"notes": ["The plasma frequency is 4.23 eV in the ab plane and 2.98 along c, with a root mean square of 3.86. On their own k-mesh, these sums have 0.31 states per eV and atom at the Fermi level.", "The resistivity times λ is 17.0 × 10⁻¹⁶ Ω m² in the ab plane and 29.6 along c, with a harmonic mean of 19.8."]}, "run_times": {"this_property": ["r²SCAN single point with band energies (10 atoms, 288 k-points, bands at 56 k-points): 21 s on 4 vCPUs (Intel Xeon).", "r²SCAN single point with band energies, 6 runs (10 atoms, 288 k-points): from 8 s (bands at 132 k-points) to 58 s (bands at 320 k-points) on 16 vCPUs, summing to 2.7 min.", "BoltzTraP2, band interpolation and Boltzmann transport, 4 runs (10 atoms, 9 bands): from 5 s (56 irreducible k-points) to 11 s (814 irreducible k-points) on 4 vCPUs (AMD EPYC), summing to 29 s.", "Together these used 46 vCPU-minutes."]}}